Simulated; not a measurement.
{"formula": "SnCl4·8H2O", "space_group": "C2/c", "property": "effective masses", "method": {"name": "r²SCAN+rVV10 without spin–orbit coupling or phonons, as the bare bands' conductivity masses, averaged over each edge's carriers at 300 K", "program": "The DFT code and BoltzTraP2 26.3.1"}, "notes": ["A carrier's mass is the harmonic mean over directions.", "The distance to the next band is the least at one k-point, among the states within 0.1 eV of the edge.", "A density-of-states mass gives the effective density of states at 300 K, and can lie under the conductivity mass where a band isn't parabolic.", "Coordinates of k are in the reciprocal axes of the conventional cell.", "The remaining notes are on the crystal's structure and ground state.", "In a crystal of molecules, the gap in r²SCAN+rVV10 was typically 35 to 45% narrower than by G₀W₀ in our tests."], "caution": "Some of these results are doubtful; see the notes after them.", "values": {"electron_mass_mₑ": 1.2, "electron_masses_by_direction_mₑ": {"at 6° from c": 0.8, "along b": 1.2, "at 6° from the normal to the bc plane": 1.9}, "electron_density_of_states_mass_mₑ": 1.1, "effective_density_of_conduction_states_at_300_K_per_cm3": 2.9e+19, "conduction_bottom_at": "Γ", "distance_to_the_next_conduction_band_eV": 0.39, "hole_mass_mₑ": 11, "hole_masses_by_direction_mₑ": {"at 19° from [101]": 6.8, "along b": 14, "at 4° from [10−1]": 15}, "hole_density_of_states_mass_mₑ": 6.8, "effective_density_of_valence_states_at_300_K_per_cm3": 4.5e+20, "valence_top_at": "zone-boundary point k = (1, 0, 0)", "distance_to_the_next_valence_band_eV": 0.0}, "structure": {"cell": {"a": 15.403, "b": 7.899, "c": 12.251, "beta": 120.65}, "sites": [["Sn", "4e", 0, 0.1258, 0.25], ["O", "8f", 0.0033, 0.0635, 0.6311], ["O", "8f", 0.1114, 0.3249, 0.9169], ["O", "8f", 0.173, 0.1145, 0.645], ["O", "8f", 0.2497, 0.3055, 0.8484], ["H", "8f", 0.0378, 0.169, 0.8828], ["H", "8f", 0.0681, 0.0886, 0.632], ["H", "8f", 0.0805, 0.436, 0.9041], ["H", "8f", 0.1579, 0.3277, 0.8831], ["H", "8f", 0.174, 0.1677, 0.5744], ["H", "8f", 0.2103, 0.1901, 0.7201], ["H", "8f", 0.1964, 0.2516, 0.0764], ["H", "8f", 0.2228, 0.0831, 0.1552], ["Cl", "8f", 0.0147, 0.3358, 0.116], ["Cl", "8f", 0.1805, 0.0963, 0.3822]], "relaxed_in": "r²SCAN+rVV10", "starting_structure": "a measured one from the Crystallography Open Database"}, "ground_state": {"method": "r²SCAN+rVV10", "program": "dft", "energy_above_hull_meV_per_atom": 0, "magnetic_order": "none"}, "notes_on_the_results": {"notes": ["The remaining notes are on the crystal's structure and ground state.", "Its volume ends 7% smaller than in the measured structure from which it began. The calculation leaves out thermal and zero-point expansion."], "on_the_method": {"known_error": "We have no test on crystals of molecules or on bands as narrow as its holes', whose masses depend strongly on the functional, and whose real carriers often hop as small polarons."}}, "run_times": {"this_property": ["r²SCAN+rVV10 single point with band energies, 5 runs (58 atoms, 18 k-points): from 25 s (bands at 31 k-points) to 2.9 min (bands at 320 k-points) on 16 vCPUs (Intel Xeon), summing to 6.4 min.", "BoltzTraP2, band interpolation and Boltzmann transport (58 atoms, 12 bands, 330 irreducible k-points): 5 s on 4 vCPUs (Intel Xeon).", "Together these used 1.7 vCPU-hours."]}}